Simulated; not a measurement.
{"formula": "GaSn2Ge", "space_group": "I-42d", "property": "Bader charges", "method": {"name": "r²SCAN, with Bader's analysis of the density", "program": "our DFT code", "known_error": "In our tests on over 100 crystals, our DFT code's and VASP's mean charges of an element differed by 0.01 e in the median, and by about 0.3 e at most, in perchlorates, where our DFT code's match a calculation with all the electrons."}, "notes": ["A Bader charge is not an oxidation state: in a salt it's usually smaller, and in an alloy it also counts how the atoms share the space.", "Our own script averages the atoms' charges, and gives any maximum of the density on a bond between two like atoms of a non-metal or metalloid to those atoms.", "Electrons between the atoms, as in an electride, count as an atom's unless the density has a maximum there.", "The values leave out spin–orbit coupling.", "The remaining notes are on the crystal's structure and ground state.", "r²SCAN puts grey tin, the reference for Sn, about 0.1 eV per atom too far below white tin, the metal (against the real difference in Mehl et al., arXiv:2010.07168). So a metal's formation energy can be about 0.1 eV too high for each Sn atom, as our fit to measured intermetallics also finds, with a wide scatter. That changes its energy above the hull only where elemental Sn is a competing phase."], "values": {"mean_charges_e": {"Ga": 0.0, "Sn": 0.18, "Ge": -0.35}, "mean_basin_volumes_Å3": {"Ga": 24.6, "Sn": 31.5, "Ge": 28.3}}, "structure": {"cell": {"a": 6.198, "c": 12.077}, "sites": [["Ga", "4a", 0, 0, 0], ["Sn", "8d", 0.2501, 0.25, 0.125], ["Ge", "4b", 0, 0, 0.5]], "relaxed_in": "r²SCAN", "starting_structure": "a calculated one from the Alexandria database"}, "ground_state": {"method": "r²SCAN", "program": "our DFT code", "energy_above_hull_meV_per_atom": 97, "magnetic_order": "none"}, "run_times": {"this_property": ["Our DFT code, r²SCAN single point with Bader charges (8 atoms, 392 k-points): 22 s on 4 vCPUs (AMD EPYC)."]}}